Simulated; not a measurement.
{"step": "CH2NH* → CH2N* + H*", "face": "HfN(100)", "about": "Part of a network of reactions for the thermal atomic layer deposition of HfN on itself. The slab was cut from the crystal at rev-vdW-DF2's lattice (a = 4.529 Å), and is 6.9 Å thick, with its lowest 50% of atoms held and Hf and N outermost. In rev-vdW-DF2 it had the lowest surface energy of 6 endings with the film's own formula, of 6 low-index faces that aren't polar, each in its smallest cell. In rev-vdW-DF2's tests of this slab with Cl, CO and an adatom, a finer k-mesh than the energies' moved an energy of adsorption by up to 0.02 eV (1.1%), a wider cell (where the site was the same) by 0.01 eV (0.6%), and more held layers by 0.07 eV (3.0%), where the percentages are of those energies' mean size. Its low work function can bring the program's warning of density in the vacuum, but 7.5 Å more vacuum moved the energies of NH₃, NH₂ and Br by at most 0.001 eV (0.1% of their binding). Vibrations are taken on a rigid slab, so by the reduced mass the stretch of a bond to one of its N, other than H's, can be a quarter or more too low.", "method": "Plane-wave PAW DFT in our DFT code. rev-vdW-DF2 made the structures and vibrations, from starts that learned potentials proposed, and r²SCAN+rVV10, optB88-vdW and RPBE are single points on those structures. optB88-vdW is close kin to rev-vdW-DF2, so their agreement shows little, and RPBE has no dispersion, so it binds large fragments too weakly. A star marks what is adsorbed. Each fragment is alone in its cell on a clean face, where a film that grows is crowded and rough. Energies are electronic, with no zero-point energy unless they say so. The slab is Hf40N40, with its lowest 40 atoms held, in a cell of 1.03 nm² by 25 Å, with a dipole correction. Its k-mesh is 2×2 shifted for structures and 3×3 for energies, which are extrapolated from a Gaussian smearing of 0.2 eV. Each energy had a search for lower electronic states. rev-vdW-DF2's also tested for a magnet, and the other methods have spin only where it found one. Wavenumbers are with the slab held still, so by the reduced mass the stretch of a bond to one of its atoms is too low, by up to about half where that atom is much the lighter. Reactants and products are each at their lowest found, and apart, from runs that aren't among those timed here. Free molecules and solids were relaxed in rev-vdW-DF2 too, in cells and meshes of their own, and each method has one cutoff for them and the slab. Atoms count as bonded within 1.22 times the sum of their covalent radii plus 0.1 Å, and hollows of different stacking aren't told apart.", "search": "The learned potential PET-MAD began 18 scans and 40 guesses with the bonds half made, and refined the lowest, which it also tried at 24 other places. Another learned potential climbed from 32 copies of the lowest tops. DFT tried 4 of the lowest paths, and a lower one may exist. Moves between sites and conformers are taken to be faster than the step. One calculator jumped between all these structures, which is the likely cause of any warning on its trajectory's energy.", "known_errors": ["Against 15 barriers of small molecules on Ru, Rh, Ir and NiAl, derived from measurements (three are those of functionals that match molecular beams, one of them RPBE), the mean absolute error was 0.41 eV (46% of the mean size) in rev-vdW-DF2, 0.50 (55%) in r²SCAN+rVV10, 0.35 (39%) in optB88-vdW and 0.16 (18%) in RPBE. On average rev-vdW-DF2 put the 7 from the gas 0.56 eV (77%) too low, the 5 splittings on the surface 0.29 eV (31%) too low and the 3 recombinations 0.28 eV (22%) too high. In rev-vdW-DF2, 29 differences between them of over 0.2 eV (0.87 on average) were 58% off, and 86% had the right sign. So rev-vdW-DF2 missed our pass mark (0.2 eV and 25%, with differences under 50% off and 85% right in sign). RPBE met it. Trends between faces are barely tested. No measured case had a halogen, a precursor or a large ligand, or was on Mo or a silicide.", "A random 162 steps were searched again on PET-MAD alone, about three times as hard and from another seed. In rev-vdW-DF2 its top was over 0.1 eV lower (about 14% of a typical barrier) in 24, and that much higher in 11. Only 10 of the lower ones were converged saddles that lead to the products, and those were at most 0.5 eV lower.", "As a test of the program alone, VASP made r²SCAN+rVV10 single points on the same structures for 1099 steps of smaller fragments without spin. Its barriers differed from our DFT code's by a mean 0.004 eV (0.6% of their mean size), and by at most 0.03."], "outcome": "The top is a saddle that was converged on DFT's forces, with a negative curvature along its mode. DFT relaxations from its two sides gave the structures before and after it. Those could stop at 0.05 eV/Å, so either may be a shelf and no true minimum.", "top_above_the_reactants_eV": {"rev-vdW-DF2": 1.52, "r²SCAN+rVV10": 1.63, "optB88-vdW": 1.54, "RPBE": 1.65, "range": "0.13 eV, 8% of their mean size (0.11 eV without RPBE)"}, "top_above_the_free_molecule_eV": {"rev-vdW-DF2": -0.46, "r²SCAN+rVV10": -0.82, "optB88-vdW": -0.6, "RPBE": 0.2, "range": "1.02 eV, 196% of their mean size (0.36 eV without RPBE)", "signs": "differ, but only by RPBE's"}, "reaction_energy_eV": {"rev-vdW-DF2": 0.35, "r²SCAN+rVV10": 0.41, "optB88-vdW": 0.28, "RPBE": 0.14, "range": "0.27 eV, 92% of their mean size (0.13 eV without RPBE)", "signs": "agree"}, "rates": {"about": "By transition-state theory, at kT/h over the highest in free energy of the top and the two sides, with no tunnelling, diffusion or count of equivalent paths. Where two fragments meet, a constant is per site, and is to be multiplied by both coverages. The adsorbate's atoms vibrate harmonically on a rigid slab, with imaginary modes and those under 50 cm⁻¹ raised to that, which understates the entropy of what is loosely bound.", "°C": [200, 300, 400], "forward": {"rev-vdW-DF2_zero_point_change_to_the_top_eV": -0.17, "rev-vdW-DF2_prefactor_over_the_top_at_300_°C_per_s": "9.8e+12", "log10_rate_constant_per_s": {"rev-vdW-DF2": [-1.4, 1.1, 2.9], "r²SCAN+rVV10": [-2.7, 0.1, 2.1], "optB88-vdW": [-1.7, 0.9, 2.7], "RPBE": [-2.9, -0.1, 1.9], "range": [1.5, 1.2, 1.0], "range_without_RPBE": [1.3, 1.0, 0.8]}}, "backward": {"rev-vdW-DF2_zero_point_change_to_the_top_eV": -0.01, "rev-vdW-DF2_prefactor_over_the_top_at_300_°C_per_s": "4.2e+11", "log10_rate_constant_per_s": {"rev-vdW-DF2": [-0.7, 1.5, 3.0], "r²SCAN+rVV10": [-1.3, 0.9, 2.5], "optB88-vdW": [-1.7, 0.6, 2.2], "RPBE": [-4.4, -1.6, 0.3], "range": [3.7, 3.1, 2.7], "range_without_RPBE": [1.0, 0.9, 0.8]}}, "from_the_gas": {"about": "Of an ideal gas that is trapped at every collision, and then either leaves or takes this step, on 15 sites a nm².", "collisions_per_site_and_s_at_10_Pa": [15000.0, 14000.0, 13000.0], "log10_chance_per_collision": {"rev-vdW-DF2": [0.0, 0.0, -0.1], "r²SCAN+rVV10": [0.0, 0.0, 0.0], "optB88-vdW": [0.0, 0.0, 0.0], "RPBE": [-4.8, -4.5, -4.4], "range": [4.8, 4.5, 4.4], "range_without_RPBE": [0.0, 0.0, 0.1]}}}, "in_rev-vdW-DF2": {"apart": {"CH2NH*": "C to 1 Hf; N to 1 Hf", "CH2N*": "N to 1 Hf", "H*": "H to 1 Hf"}, "along_the_path": {"before": {"eV_against_the_top_on_the_structures_mesh": -1.51, "parting_N4–H5_Å": 1.02, "bonded": "C to 1 Hf; N to 1 Hf"}, "top": {"eV_against_the_top_on_the_structures_mesh": 0.0, "parting_N4–H5_Å": 1.55, "bonded": "C to 1 Hf; N to 2 Hf; H to 1 Hf"}, "after": {"eV_against_the_top_on_the_structures_mesh": -0.91, "parting_N4–H5_Å": 3.15, "bonded": "C to 1 Hf; N to 2 Hf; H to 2 Hf"}}, "at_the_top": {"bonds_to_the_slab_Å": {"C1–Hf(s)": [2.54], "N4–Hf(s)": [2.04, 2.65], "H5–Hf(s)": [1.96]}, "own_bonds_Å": {"C1–H2": 1.1, "C1–H3": 1.12, "C1–N4": 1.32}, "bader_charge_e": -1.11, "bader_charges_e": {"C1": 0.28, "H2": 0.01, "H3": -0.04, "N4": -1.14, "H5": -0.23}, "work_function_eV": {"clean": 2.87, "with_it": 3.21}, "d_band_centre_of_the_bonded_atoms_when_clean_eV": 1.44, "largest_move_of_a_slab_atom_Å": 0.39, "wavenumbers_cm-1": "839i 114 185 270 313 400 534 626 830 1078 1337 1416 1451 2717 2956", "structure_Å": "C1 0.00 0.00 2.44; H2 -0.49 0.36 3.36; H3 -0.06 -1.11 2.32; N4 1.00 0.66 1.88; H5 2.47 0.22 2.07; Hf(s) -0.76 -0.06 0.02; Hf(s) 2.19 0.88 0.25"}}, "notes": ["No barrier was sought between the gas and its adsorbed state."], "run_times": ["a search for a fragment's poses with the learned potential PET-MAD (85 atoms): 113 s on 16 vCPUs (Intel Xeon).", "a search for a step's saddles with the learned potential PET-MAD (85 atoms): 848 s on 16 vCPUs (Intel Xeon).", "rev-vdW-DF2 search for a saddle and its ends in our DFT code, with the learned potential PET-MAD choosing the steps, 2 runs (85 atoms): 808 to 2,253 s each on 16 vCPUs (AMD EPYC, Intel Xeon).", "rev-vdW-DF2 relaxation of a slab in our DFT code (80 atoms): 41 s on 16 vCPUs (AMD EPYC).", "rev-vdW-DF2 single point on a slab in our DFT code, with a search for lower electronic states, 3 runs (80 to 85 atoms): 50 to 747 s each on 16 vCPUs (AMD EPYC, Intel Xeon).", "r²SCAN+rVV10 single point on a slab in our DFT code, with a search for lower electronic states, 2 runs (80 to 85 atoms): 185 to 224 s each on 16 vCPUs (AMD EPYC).", "optB88-vdW single point on a slab in our DFT code, with a search for lower electronic states, 2 runs (80 to 85 atoms): 68 to 173 s each on 16 vCPUs (AMD EPYC, Intel Xeon).", "RPBE single point on a slab in our DFT code, with a search for lower electronic states, 2 runs (80 to 85 atoms): 56 to 60 s each on 16 vCPUs (AMD EPYC).", "searches for saddles and their ends with a learned potential, and not DFT (85 atoms): 18 s on one shared H100.", "rev-vdW-DF2 force constants of an adsorbate by finite differences in our DFT code (85 atoms): 2,091 s on 16 vCPUs (Intel Xeon)."]}